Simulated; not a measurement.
{"formula": "TiRhGa", "space_group": "P-62m", "property": "relaxed structure and formation energy", "method": {"name": "r²SCAN", "program": "dft", "known_error": "On alloys and other crystals with few anions or none in our tests, it missed measured formation enthalpies by 0.05 eV per atom and volumes by 1.5% on average. Its competing phases and elements may have used any of our builds. Put on one zero, their energies agreed within 0.13 meV per atom in nine of ten, but about one magnetic run in fifty ended in another state."}, "notes": ["A learned potential took the relaxation's first steps, and DFT finished it. No distortion of lower symmetry was looked for, except any that an order of spins or orbitals brings, so the crystal may be unstable against one.", "The hull is built from a list of measured and predicted phases of these elements, in the same method. Most of those were relaxed by a learned potential and then loosely by DFT, which in a few left the potential's cell as it was.", "In our tests the cohesive energies of 22 transition metals missed by 0.4 eV per atom on average, and a compound carries its elements' errors in proportion.", "The states at the Fermi level are averaged over about 0.1 eV.", "A label such as Rh1 counts that element's sites, in the structure's order.", "The formation energy is relative to ω-Ti (lower in r²SCAN than its usual form), fcc Rh and α-Ga."], "values": {"formation_energy_eV_per_atom": -0.807, "energy_above_hull_meV_per_atom": 3, "cohesive_energy_eV_per_atom": 5.13, "band_gap_eV": 0.0, "states_at_fermi_level_per_eV_per_atom": 0.29, "unenhanced_sommerfeld_coefficient_mJ_per_K2_per_mol_of_atoms": 0.69, "density_g_per_cm3": 8.24, "volume_Å3_per_atom": 14.8, "magnetic_order": "none", "dimensions_of_bonding": 3, "is_polar": false, "nearest_neighbours_Å": {"Rh–Ga": 2.56, "Ti–Rh": 2.7}, "neighbours": {"Ti": "5 Rh (4 at 2.70 and 1 at 2.73 Å), 6 Ga (2 at 2.81 and 4 at 2.88 Å) and 2 Ti at 2.96 Å", "Rh1": "6 Ga at 2.56 Å, 3 Ti at 2.73 Å and 2 Rh at 2.96 Å", "Rh2": "3 Ga at 2.57 Å, 6 Ti at 2.70 Å and 2 Rh at 2.96 Å", "Ga": "4 Rh (2 at 2.56 and 2 at 2.57 Å), 6 Ti (2 at 2.81 and 4 at 2.88 Å) and 2 Ga at 2.96 Å [anticuboctahedron]"}, "lowest_mixture_of_other_formulas": [{"formula": "Rh2TiGa", "space_group": "I4/mmm", "share_of_atoms": 0.667, "formation_energy_eV_per_atom": -0.951, "structure_is_from": "OQMD"}, {"formula": "TiGa", "space_group": "P4/mmm", "share_of_atoms": 0.333, "formation_energy_eV_per_atom": -0.527, "structure_is_from": "the Materials Project"}], "energy_above_that_mixture_meV_per_atom": 3}, "structure": {"cell": {"a": 7.209, "c": 2.96}, "sites": [["Ti", "3f", 0.378, 0, 0], ["Rh", "1a", 0, 0, 0], ["Rh", "2d", "1/3", "2/3", 0.5], ["Ga", "3g", 0.71, 0, 0.5]], "relaxed_in": "r²SCAN", "before_relaxation": {"source": "a calculated one from the Open Quantum Materials Database", "space_group": "P-62m", "cell": {"a": 7.281, "c": 2.944}, "sites": [["Ti", "3f", 0.3752, 0, 0], ["Rh", "1a", 0, 0, 0], ["Rh", "2d", "1/3", "2/3", 0.5], ["Ga", "3g", 0.7078, 0, 0.5]]}}, "notes_on_the_results": {"notes": ["Learned potentials relaxed some other structures of this formula and put them higher, and DFT didn't calculate them. The nearest is in space group F-43m, and is estimated to lie about 595 meV per atom higher.", "The relaxed crystal is itself among the listed phases, one built by analogy with a form of HfRhGa.", "No lower state came from starting with parallel or opposed spins.", "It has no gap, as the valence and conduction bands overlap, by at least 0.65 eV."]}, "run_times": {"relaxation_and_ground_state": ["The learned potential PET-MAD, first guess at the structure, which DFT may not use (9 atoms): 11 s on 4 vCPUs (Intel Xeon).", "r²SCAN single point, 8 runs (9 atoms): from 12 s (468 k-points, light settings) to 28 s (468 k-points, spin-polarised, light settings) on 4 vCPUs (AMD EPYC), summing to 2.5 min.", "r²SCAN single point, 5 runs (spin-polarised, light settings): from 15 s (9 atoms, 468 k-points) to 34 s (18 atoms, 324 k-points) on 16 vCPUs (AMD EPYC), summing to 2.1 min.", "r²SCAN relaxation (9 atoms, 325 k-points, 5 steps): 21 s on 4 vCPUs (AMD EPYC).", "r²SCAN single point with band energies, 2 runs (9 atoms, 468 k-points): 12 s (bands at 6 k-points) and 31 s (bands at 156 k-points) on 4 vCPUs (AMD EPYC).", "r²SCAN single point with band energies (9 atoms, 468 k-points, bands at 440 k-points): 15 s on 16 vCPUs (AMD EPYC).", "Together these used 52 vCPU-minutes."]}}